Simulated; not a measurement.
{"formula": "TlCoBr4", "space_group": "P-1", "property": "band gap", "method": {"name": "HSE06, without phonons or spin–orbit coupling", "program": "dft", "known_error": "In our tests on 44 magnetic insulators of 3d metals, HSE06 missed the measured gap, mostly an edge of absorption, by 0.7 eV on average, and was usually too wide."}, "notes": ["Whether the gap is direct is judged in the zone of the magnetic cell, which is twice as large as the crystal's primitive cell and folds its bands.", "Spin–orbit coupling, which is left out, may narrow or close this gap.", "In our tests on 202 insulators with thallium, it took 0.15 eV off the gap in the median, and up to 1.0.", "HSE06 can hold up moments and open a false gap in a compound that is really a metal, as many with one d electron or a mixed valence are.", "HSE06 with spin–orbit coupling isn't set up here for magnets.", "The remaining notes are on the crystal's structure and ground state.", "r²SCAN+U+rVV10 can choose the wrong magnetic order, or give one to a crystal that really has none."], "caution": "The crystal's structure or ground state is in some doubt; see the notes after the results.", "values": {"band_gap_eV": 0.36, "gap_type": "indirect", "least_direct_gap_eV": 0.49, "band_gap_with_spin_orbit_eV": null, "sizes_of_the_largest_moments_within_atomic_spheres_μB": {"Co": 2.58, "Tl": 0.17, "Br": 0.12}}, "structure": {"cell": {"a": 7.933, "b": 7.937, "c": 8.01, "alpha": 108.65, "beta": 108.15, "gamma": 111.1}, "sites": [["Tl", "2i", 0.0275, 0.2563, 0.2866], ["Co", "2i", 0.3726, 0.7522, 0.1343], ["Br", "2i", 0.2007, 0.9469, 0.1541], ["Br", "2i", 0.2244, 0.5477, 0.7768], ["Br", "2i", 0.2552, 0.0482, 0.6731], ["Br", "2i", 0.3794, 0.5814, 0.333]], "relaxed_in": "r²SCAN+U+rVV10 (U = 2.3 eV on Co)", "starting_structure": "a calculated one from the Alexandria database"}, "ground_state": {"method": "r²SCAN+U+rVV10", "program": "dft", "energy_above_hull_meV_per_atom": 144, "band_gap_eV": 0.0, "band_gap_with_spin_orbit_eV": 0.0, "magnetic_order": "antiferromagnetic"}, "notes_on_the_results": {"notes": ["The remaining notes are on the crystal's structure and ground state.", "The crystal's relaxation began in space group I4_1/amd with 12 atoms in the primitive cell, and didn't keep that symmetry.", "Another structure of this formula, one built by analogy with a form of TlFeBr₄, in space group Pnna, lies 43 meV per atom below the crystal.", "The crystal comes out as a metal with its U, which suits insulators: a U favours moments, and an order of charges or orbitals that would open a gap can be missed."]}, "run_times": {"this_property": ["HSE06 single point with band energies, 3 runs (24 atoms, 12 k-points, spin-polarised): from 1.9 min (bands at 7 k-points) to 2.1 min (bands at 12 k-points) on 32 vCPUs (Intel Xeon), summing to 6.0 min.", "PBEsol+U single point, 2 runs (24 atoms, 4 k-points, spin-polarised): 17 to 18 s each on 4 vCPUs (Intel Xeon).", "PBEsol+U search for the lowest filling of the orbitals (24 atoms, 4 k-points, spin-polarised, light settings): 64 s on 4 vCPUs (Intel Xeon).", "Together these used 3.3 vCPU-hours."]}}